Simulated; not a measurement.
{"formula": "V12AlGe3", "space_group": "Pmmm", "property": "Bader charges", "method": {"name": "r²SCAN, with Bader's analysis of the density", "program": "our DFT code", "known_error": "In our tests on over 100 crystals, our DFT code's and VASP's mean charges of an element differed by 0.01 e in the median, and by about 0.3 e at most, in perchlorates, where our DFT code's match a calculation with all the electrons."}, "notes": ["Sites are numbered by element in the order of the structure's list, and are given only where an element's atoms differ by 0.05 e or more.", "A Bader charge is not an oxidation state: in a salt it's usually smaller, and in an alloy it also counts how the atoms share the space.", "Our own script averages the atoms' charges, and gives any maximum of the density on a bond between two like atoms of a non-metal or metalloid to those atoms.", "Electrons between the atoms, as in an electride, count as an atom's unless the density has a maximum there."], "caution": "The crystal's structure or ground state is in some doubt; see the notes after the results.", "values": {"mean_charges_e": {"V": 0.38, "Al": -0.34, "Ge": -1.42}, "charges_of_unlike_sites_e": {"V1": 0.28, "V2": 0.48, "V3": 0.31, "V4": 0.46, "V5": 0.39}, "mean_basin_volumes_Å3": {"V": 12.2, "Al": 14.3, "Ge": 18.5}}, "structure": {"cell": {"a": 4.766, "b": 4.766, "c": 9.497}, "sites": [["V", "2m", 0, 0.2525, 0], ["V", "2n", 0, 0.2521, 0.5], ["V", "2s", 0.5, 0, 0.1261], ["V", "2s", 0.5, 0, 0.3747], ["V", "4x", 0.2485, 0.5, 0.2517], ["Al", "1f", 0.5, 0.5, 0], ["Ge", "1h", 0.5, 0.5, 0.5], ["Ge", "2q", 0, 0, 0.251]], "relaxed_in": "r²SCAN", "starting_structure": "a calculated one from the Materials Project"}, "ground_state": {"method": "r²SCAN", "program": "our DFT code", "energy_above_hull_meV_per_atom": 26, "magnetic_order": "antiferromagnetic", "kind_of_order_is_decided_in_this_method": false}, "notes_on_the_results": {"notes": ["The remaining notes are on the crystal's structure and ground state.", "The magnetic order is undecided, since the lowest states are too close to rank with confidence. DFT often gives a metal weak moments that the real one lacks, so this one's may not be real."]}, "run_times": {"this_property": ["Our DFT code, r²SCAN single point with Bader charges (32 atoms, 216 k-points, spin-polarised): 9.4 min on 16 vCPUs (AMD EPYC)."]}}